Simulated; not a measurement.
{"film": "amorphous InGaZnO₄ of low density (4.75 g/cm³)", "defect": "one added H", "method": "Plane-wave PAW DFT in VASP 6.6.1, with the potentials In_d, Ga_d_GW, Zn, O and H, at 450 eV, in a periodic amorphous cell of about 72 metal atoms, made self-consistent at the one k-point (¼, ¼, ¼). Each run begins with a rough one in PBEsol, which in a charged cell gives a BRMIX warning, as it starts from neutral atoms. Every run is a single point at a structure that r²SCAN relaxed in our DFT code, in a cell that a learned potential had quenched. A defect's structure is a minimum from a search about one site. It needn't be the lowest there, nor its charge the stable one. The cell has one defect for about 100 O, and a uniform background cancels any charge. Its O are matched to the perfect film's by the least movement, which also names any vacant site, and a distance from the defect is from the nearest of that site and its H. r²SCAN and LAK are meta-GGAs, and HSE06 is a screened hybrid. A quadrupole coupling, as NMR sees it, is C_Q = eQV_zz/h, where V_zz is the largest principal value in size of the electric field gradient at the nucleus, with the atoms at rest and no spin. η is that tensor's asymmetry, from 0 to 1, and near 1 the sign of C_Q means little. Q is 2.85783 for ²H, −25.58 for ¹⁷O, 772 for ¹¹⁵In, 107 for ⁷¹Ga and 122 for ⁶⁷Zn, in mb (Pyykkö, Mol. Phys. 116, 1328, 2018), the last good to 8%. The cores are frozen, so their polarisation is left out. The atoms described are any H, any hydroxyl's O, the nearest metal to any H on metal and, where electrons are trapped, the nearby metal or pair of metals whose spheres gain most s electrons in r²SCAN. Beside an H, those must also match the metals that hold the electrons in our DFT code. If that leaves no O or no metal, the most changed one is added, which is that within 4 Å whose 1s level the defect moves most, up or down. In, Ga and Zn count as bonded to O within 2.65, 2.35 and 2.5 Å, and to H within 2.45, 2.2 and 2.25, and H to O within 1.3.", "film's_making": "The film is modelled by 8 cubic, periodic and stoichiometric cells of 168 atoms, with no surface and no hydrogen of their own. A learned potential cooled each from a melt, at 10 K/ps from 1,900 to 700 K, in a swollen box that it then released, which left it less dense, with wider voids. r²SCAN relaxed the cells to zero pressure, though a cube keeps a shear stress of about 1 GPa, and aged them: it put a vacancy (neutral, and +2) or a proton at each O, or a hydride beside each metal atom, relaxed, undid that and relaxed again, and kept any form that was over 0.04 eV lower with no O–O or metal–metal bond. A wider search can still find lower ones. A sputtered or ALD film isn't made so, and its structure may differ.", "known_errors": "Against PySCF's r²SCAN with all electrons in 11 small molecules, the gradients at In, Ga and Zn were on average 10 to 12% too small with the usual potentials, and 2 to 4% with semicore ones, which free the next s and p shells. With either they were about 4% too small at O, and 3% too large at H. In four cells of amorphous InGaZnO₄, semicore potentials raised In's by 10%, Ga's by 9% and Zn's by 4%. No value here is corrected for that. In five defects' cells with the usual potentials, a cutoff of 600 eV or four k-points moved an element's in r²SCAN by under 1% on average. No larger cell was tried, and no second code has repeated a film.", "lab_check": "Against seven measured couplings of Zn, Ga and O in crystalline oxides and hydroxides, r²SCAN's median miss was 20%, which misses our bar of 15%, LAK's 20% and HSE06's 18%. r²SCAN's were 20 to 26% too small at three Ga, 43% at the one Zn, and up to 17% too large at three O. With semicore potentials, which we tried afterwards, its median miss was 18%. We found none at In or H, or in a film.", "series": "Quadrupole couplings: added H atoms in amorphous InGaZnO₄ of low density (4.75 g/cm³)", "cell": {"name": "cell 6, site 164", "atoms_with_no_defect": "In24 Ga24 Zn24 O96", "side_Å": 13.84, "film's_density_g/cm³": 4.75}, "charge": "+1", "hydrogen_is": "a hydroxyl", "atoms_within_4_Å_of_the_defect_or_described_below,_by_their_numbers_in_this_cell,_xyz_in_Å": "H 168: 0.00 0.00 0.00; O 164: 0.16 0.73 0.63; O 112: -0.07 -1.99 -0.11; O 161: -0.70 -0.27 -2.25; In 16: -1.78 1.63 1.34; In 17: 0.65 0.04 2.70; Ga 39: 1.74 -2.15 0.54; In 20: 1.28 2.55 -0.07; Ga 46: -0.69 -2.10 -1.91; Zn 56: 0.90 0.56 -2.82; O 103: -3.12 0.59 0.19; O 138: 0.49 2.37 -2.07; O 157: -1.04 -1.31 2.75; O 118: 2.95 -1.31 -0.59; In 13: -1.40 -2.72 1.31; O 114: 1.95 -1.59 2.25; O 144: -0.76 3.28 0.33; O 122: 2.93 1.63 -1.06; O 155: 2.77 1.04 1.97; O 125: -0.77 1.58 3.14; Ga 42: -2.16 0.63 -3.13; O 116: -2.46 -2.51 -1.81", "about_this_form": ["A wider search in r²SCAN has since found a lower form at this site and charge."], "nuclei": [{"nucleus": "²H of atom 168", "is": "a hydroxyl's H", "neighbours_(and_how_many_O_each_metal_has)": "nearest O at 0.977 and 2.00 Å; its O has In at 2.24 Å (6 O), In at 2.25 Å (6 O), In at 2.25 Å (5 O)", "C_Q_MHz": {"r²SCAN": 0.26, "LAK": 0.26, "HSE06": 0.262}, "η": {"r²SCAN": 0.03, "LAK": 0.03, "HSE06": 0.03}}, {"nucleus": "¹⁷O of atom 164", "is": "a hydroxyl's O", "neighbours_(and_how_many_O_each_metal_has)": "In at 2.24 Å (6 O), In at 2.25 Å (6 O), In at 2.25 Å (5 O); H at 0.977 Å", "from_the_defect_Å": 0.98, "in_the_perfect_film": "In at 2.08 Å (5 O), In at 2.09 Å (6 O), In at 2.12 Å (5 O)", "moved_from_there_Å": 0.15, "in_the_perfect_film_in_r²SCAN": {"C_Q_MHz": 3.43, "η": 0.74}, "C_Q_MHz": {"r²SCAN": -5.43, "LAK": -5.67, "HSE06": -5.45}, "η": {"r²SCAN": 0.37, "LAK": 0.34, "HSE06": 0.38}}, {"nucleus": "¹¹⁵In of atom 16", "is": "the most changed metal within 4 Å", "neighbours": "O at 2.05, 2.06, 2.19, 2.25 and 2.31 Å; nearest metal In at 3.20 Å", "from_the_defect_Å": 2.76, "in_the_perfect_film": "O at 2.05, 2.10, 2.12, 2.20 and 2.41 Å; nearest metal In at 3.07 Å", "moved_from_there_Å": 0.14, "in_the_perfect_film_in_r²SCAN": {"C_Q_MHz": -257, "η": 0.94}, "C_Q_MHz": {"r²SCAN": -327, "LAK": -324, "HSE06": -350}, "η": {"r²SCAN": 0.64, "LAK": 0.63, "HSE06": 0.62}}], "other_atoms_within_4_Å": {"columns": "the atom (and its neighbours), its distance from the defect in Å, C_Q in MHz in the perfect film in r²SCAN, the same here in r²SCAN, LAK and HSE06, and η here in r²SCAN", "rows": ["O 112 (InGa2) 2.00 6.75 5.40 5.07 5.60 0.03", "O 161 (Ga2Zn) 2.37 5.96 5.20 4.85 5.35 0.35", "In 17 (6 O) 2.78 -212 219 216 231 0.67", "Ga 39 (4 O) 2.82 17.9 20.6 20.6 21.4 0.66", "In 20 (6 O, was 5 O) 2.85 141 258 257 271 0.31", "Ga 46 (4 O) 2.92 9.6 14.2 14.2 14.9 0.59", "Zn 56 (3 O) 3.01 50.7 50.3 51.0 51.1 0.70", "O 103 (In3) 3.18 5.31 5.47 4.96 5.80 0.66", "O 138 (In3Zn) 3.19 2.74 2.48 2.38 2.52 0.59", "O 157 (In3) 3.22 5.92 5.86 5.37 6.13 0.19", "O 118 (InGaZn) 3.28 3.83 3.85 3.57 3.97 0.65", "In 13 (4 O) 3.33 -100 -112 -109 -119 0.47", "O 114 (In2Ga) 3.37 -4.36 4.37 4.08 4.54 0.88", "O 144 (In3Zn) 3.39 1.86 1.66 1.62 -1.70 0.94", "O 122 (In2Zn2) 3.52 -2.79 -2.85 -2.71 -2.94 0.61", "O 155 (In3Ga) 3.56 1.33 -0.65 -0.60 -0.69 0.80", "O 125 (In2Zn) 3.60 4.11 5.16 4.68 5.49 0.37", "Ga 42 (4 O) 3.86 14.7 16.7 16.6 17.2 0.90", "O 116 (InGa2) 3.95 4.65 4.64 4.22 4.86 0.69"]}, "run_times": ["r²SCAN ground state, with core levels and field gradients, in VASP, 2 runs (168 to 169 atoms): 636 to 1,453 s each on 16 vCPUs (Intel Xeon).", "LAK ground state, with core levels and field gradients, in VASP (169 atoms): 1,205 s on 16 vCPUs (AMD EPYC).", "HSE06 ground state, with core levels and field gradients, in VASP (169 atoms): 2,971 s on 16 vCPUs (AMD EPYC)."]}